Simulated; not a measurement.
{"molecule": "AlCl2(PH3)", "what": "The cross section and rate for the ionisation of dichloro(phosphine)aluminium by electrons, with its polarisability, in the gas", "formula": "H3AlCl2P", "ligands": {"PH3": "phosphine"}, "about": "Each species is calculated as one molecule in vacuum, in its lowest form found. Molecules are chosen to fill series, and some have never been made.", "series": ["The ions of MCl2(PH3), in the gas", "The ions of Al(PH3)X2, in the gas", "The ions of AlCl2L (L neutral), in the gas", "The ions of AlClₙ(PH3), in the gas"], "method": {"structure": "The lowest form found of the neutral, a doublet, from starts that the learned potential OrbMol-v2 proposed. It was relaxed in ωB97X-D3(BJ), in PySCF.", "cross_section": "The binary-encounter-Bethe (BEB) model of Kim and Rudd (Phys. Rev. A 50, 3954), a formula with no fitted constant, on the binding and kinetic energies of Hartree–Fock orbitals from PySCF 2.15.1. Those are in def2-TZVP. The level with the largest share (95%) of the orbital that ωB97X-D3(BJ)'s ion lacks is moved to ωB97M-V's vertical ionisation energy, as is any that lies above that, and the others keep Hartree–Fock's energies, which are often too deep. The rates depend strongly on those levels, so they're rougher than the peak. It's the total over all the ions that a collision gives, but leaves out excitation followed by autoionisation. Orbitals of like energies are listed together. Atoms beyond Ne have that basis uncontracted, and SBKJC core potentials, after Huo and Kim (Chem. Phys. Lett. 319, 576). Ionisation from those cores is left out.", "on_G₀W₀'s_levels": "The same sum, on ωB97X-D3(BJ)'s orbitals in that basis, with their binding energies from PySCF's G₀W₀ (density-fitted, by analytic continuation), and with no level moved. Each estimates a band of the photoelectron spectrum, without spin–orbit coupling, though beyond about 20 eV a real band often breaks up into satellites. Levels that DFT puts deeper than 40 eV only keep DFT's energies, and are marked so. A level's make-up is Löwdin's, in the free atoms' orbitals. Each spin has levels of its own, which only roughly stand for the ion's multiplets.", "dipole_and_polarisability": "ωB97M-V without its VV10 term, in PySCF, with all electrons in x2c-TZVPPall and diffuse functions. The polarisability is the electronic part alone, from the dipole in small static fields."}, "checks_against_measurements": ["On 13 measured peak cross sections of main-group molecules (etchants, CO2 and halides of Si, Ga, Ge and Sn), BEB on Hartree–Fock's levels is off by a mean of 1.54 Å² (20.6%), and it misses the limits that were set beforehand (20% in values, 50% in their differences, and 85% of those with the right sign). Its mean signed error is -9.8%, and its largest is 3.71 Å². Its differences between related molecules are 38% off, and 10 of the 11 that are clearly not zero have the right sign. On those 13, BEB on G₀W₀'s levels is off by 22.7%, and misses the limits too. On 7 more (alcohols, oxides of nitrogen and C2H2), which are too few to judge, the two are off by 12.5% and 20.6%, or 16.1% and 19.5% with a rough value for SiMe4.", "The rates, and the cross sections away from the peak, aren't checked.", "On 240 measured photoelectron bands up to 20 eV, of 50 small closed-shell molecules with no metal (matched in order), G₀W₀ is off by a mean of 0.24 eV (1.6%) and at most 1.0 eV, which passes the limit of 3% that was set beforehand. On 58 measured first bands of closed shells, many with heavy atoms, G₀W₀ is off by a mean of 0.15 eV (1.3%) and at most 0.5 eV, which passes the limit of 3% that was set beforehand. Radicals' aren't checked.", "On 16 measured polarisabilities (of hydrides, halides, three metallocenes and OsO4), ωB97M-V is off by a mean of 0.31 Å³ (3.6%), which passes the limit of 6% that was set beforehand, as do its trends. It had no case like this one, so this counts as unchecked."], "vertical_ionisation_energy_eV": {"ωB97M-V": 7.29, "PBE0-D3(BJ)": 7.47, "r²SCAN-D4": 7.49, "B2GP-PLYP-D3(BJ)": 7.38, "CCSD(T)": 7.4}, "Hartree–Fock_orbitals_[binding_eV,kinetic_eV,electrons]": [[8.0, 12.9, 1, "moved to the ionisation energy"], [11.7, 22.6, 4], [12.1, 22.5, 2], [12.4, 21.1, 1], [12.7, 20.3, 1], [13.3, 22.3, 1], [13.5, 18.2, 2], [13.5, 22.3, 1], [15.5, 15.9, 1], [16.1, 14.7, 1], [16.3, 16.8, 4], [25.2, 10.1, 2], [28.7, 14.1, 4]], "BEB_cross_section_Å²": {"8 eV": 0.165, "10 eV": 0.625, "12 eV": 1.06, "15 eV": 2.9, "20 eV": 6.39, "30 eV": 10.8, "50 eV": 13.8, "70 eV": 14.0, "100 eV": 13.1, "200 eV": 9.82, "500 eV": 5.5, "1000 eV": 3.26}, "its_peak": {"eV": 62, "Å²": 14.1}, "BEB_rate_coefficient_for_Maxwellian_electrons_m³_per_s": {"kT = 2 eV": {"value": 7.8e-16, "with_the_methods'_highest_and_lowest_ionisation_energies": [7e-16, 7.8e-16]}, "kT = 3 eV": {"value": 4.6e-15, "with_the_methods'_highest_and_lowest_ionisation_energies": [4.3e-15, 4.6e-15]}, "kT = 5 eV": {"value": 2.4e-14, "with_the_methods'_highest_and_lowest_ionisation_energies": [2.4e-14, 2.4e-14]}, "kT = 10 eV": {"value": 1.1e-13, "with_the_methods'_highest_and_lowest_ionisation_energies": [1.1e-13, 1.1e-13]}}, "on_G₀W₀'s_levels": {"G₀W₀_levels_[binding_eV,kinetic_eV,electrons,make-up]": [[7.7, 13.4, 1, "35% Al 3p, 35% Al 3s"], [11.1, 22.9, 4, "86% Cl 3p"], [11.4, 22.7, 2, "98% Cl 3p"], [11.9, 20.6, 2, "90% Cl 3p"], [12.7, 22.4, 2, "90% Cl 3p"], [12.8, 18.1, 2, "54% Cl 3p, 26% P 3p"], [14.6, 15.2, 1, "42% Cl 3p, 25% P 3p"], [15.0, 14.4, 1, "39% Cl 3p, 24% P 3p"], [15.6, 16.7, 4, "48% H 1s, 46% P 3p"], [22.7, 10.2, 2, "56% P 3s, 35% H 1s"], [24.3, 14.1, 4, "85% Cl 3s"]], "BEB_cross_section_Å²": {"8 eV": 0.069, "10 eV": 0.477, "12 eV": 1.11, "15 eV": 3.34, "20 eV": 7.25, "30 eV": 12.1, "50 eV": 15.2, "70 eV": 15.3, "100 eV": 14.3, "200 eV": 10.6, "500 eV": 5.89, "1000 eV": 3.49}, "its_peak": {"eV": 61, "Å²": 15.4}, "BEB_rate_coefficient_for_Maxwellian_electrons_m³_per_s": {"kT = 2 eV": 7.3e-16, "kT = 3 eV": 4.8e-15, "kT = 5 eV": 2.7e-14, "kT = 10 eV": 1.2e-13}, "agreement": "Its first level, at 7.65 eV, is 5% above ωB97M-V's vertical ionisation energy. Its peak is 10% above that on Hartree–Fock's levels, and its rate at kT = 3 eV is 5% above theirs."}, "in_ωB97M-V": {"dipole_moment_D": 4.96, "mean_polarisability_Å³": 14.0}, "atoms_in_ωB97X-D3(BJ)_Å": "Al 0.000 0.000 0.000; Cl -0.321 -1.754 1.180; Cl 0.245 1.799 1.129; P 2.443 -0.399 -0.293; H 3.197 -0.504 0.888; H 2.853 -1.566 -0.958; H 3.197 0.561 -0.988", "run_times": ["ωB97X-D3(BJ) relaxations of a neutral species, with its vibrations, and its single points in four functionals and with spin–orbit coupling, and its ions at that structure, its Hartree–Fock orbitals and its dipole in small fields, in PySCF (7 atoms): 522 s on 4 vCPUs (AMD EPYC).", "ωB97X-D3(BJ) single points of a neutral and its cation, with the neutral's Hartree–Fock orbitals and G0W0 levels, in PySCF (7 atoms): 91 s on 4 vCPUs (Intel Xeon)."]}